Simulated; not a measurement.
{"material": "amorphous Zr₆₉W₂₁Ta₁₀ oxide", "family": "optical oxide films and glasses", "design": {"base": "Zr", "second": "Ta", "second_percent": 10, "third": "W", "third_percent": 21, "fourth": null, "fourth_percent": 0}, "nominal_atomic_percent": {"O": 69.33, "Ta": 3.07, "W": 6.44, "Zr": 21.17}, "method": "One cell of this glass, which learned potentials quenched from the melt and DFT then relaxed. One cell's values scatter about the glass's. Springs kept the hot anions from pairing. So fast a quench leaves more disorder than a real glass has, and the composition may really crystallise or unmix. VASP then calculated the cells in r²SCAN+rVV10 at one k-point, without spin. A cell counts as relaxed if no force is over 0.15 eV/Å. A learned potential proposes how the ions follow a strain or a field, and directions in which it slides are pinned. That can leave one cell's modulus a fifth too high. The moduli are Voigt's averages, an upper bound. Neighbours are counted within 1.32 times the cation's usual distance to its three nearest anions, and their means are over the cations. The mean bond length averages each kind of bond's median. The formation energy is from the elements' crystals and molecules, whose runs had their own cutoff and k-meshes, with no correction. The electrons' responses are plain r²SCAN's. The spectrum is of independent electrons on a finer mesh, with the empty bands raised by HSE06's shift. Tauc's line is fitted where α is 30,000 to 200,000 per cm, and no gap is given where it ends well below the cells' lowest transitions. The index is at 633 nm, from ε∞ in a finite field, with that spectrum's dispersion.", "check_against_measurements": {"summary": "Against measurements on dense films and bulk glasses of oxides and oxynitrides, this method's mean error, and its root-mean-square error in a change, were: density 1% low and 5% (45 cases); Young's modulus 18% low and 21% (29 cases); index 1% high and 3% (34 cases); dielectric constant κ 3% low and 37% (76 cases); Tauc gap 13% low and 23% (31 cases, and 1 with no value). Over amorphous materials of all sorts, they were 1% high and 2% for 50 bond lengths, and 1% high and 13% for 53 coordination numbers. No formation energy or thermal conductivity was compared.", "properties": {"density": {"bar": "met", "least_change_taken_as_resolved": "12%"}, "Young's modulus": {"bar": "missed, with an error in a change of 21% (23% among films), against a bar of 11% and 64% for predicting no change", "least_change_taken_as_resolved": "26%"}, "refractive index": {"bar": "missed, with an error in a change of 4.1% among films, against a bar of 3.5% and 19% for predicting no change", "least_change_taken_as_resolved": "7%"}, "dielectric constant κ": {"bar": "missed, with an error in a change of 37% (45% among films), against a bar of 15% and 90% for predicting no change", "least_change_taken_as_resolved": "57%"}, "Tauc gap": {"bar": "missed, with an error in a change of 23%, against a bar of 9% and 39% for predicting no change", "least_change_taken_as_resolved": "26%"}, "mean bond length": {"bar": "missed, with an error in a change of 2.7% among films, against a bar of 2% and 22% for predicting no change", "least_change_taken_as_resolved": "4%"}, "mean coordination number": {"bar": "missed, with an error in a change of 13% (15% among films), against a bar of 10% and 69% for predicting no change", "least_change_taken_as_resolved": "17%"}}}, "known_limit": "In the comparison with measurements, five of nine films with much La or Zr had a calculated κ of 1.6 to 1.8 times the measured one, though two of LaLuO₃ had a third too little. So a rise in κ that comes from adding either may not be real.", "atoms_in_the_cell": {"O": 68, "Ta": 2, "W": 7, "Zr": 21}, "density_g_per_cm3": 5.882, "youngs_modulus_gpa": 114.139, "mean_coordination": 6.067, "mean_bond_length_angstrom": 2.07, "formation_energy_ev_per_atom": -3.197, "static_dielectric_constant": 20.455, "refractive_index": 2.148, "tauc_gap_ev": 4.045, "bulk_modulus_gpa": 100.72, "shear_modulus_gpa": 43.527, "electronic_dielectric_constant": 4.412, "hse06_gap_between_levels_at_gamma_ev": 3.93, "failures": [], "structure_from_the_learned_potential": {"cubic_cell_side_angstrom": 10.973, "positions_angstrom": {"O": [[7.963, 0.056, 10.002], [1.542, 3.921, 10.835], [3.579, 8.633, 3.648], [1.861, 10.379, 6.931], [7.645, 5.518, 7.23], [3.033, 7.505, 1.427], [9.042, 8.698, 10.124], [5.348, 8.326, 0.437], [8.855, 10.123, 6.149], [4.208, 1.714, 6.617], [4.37, 3.838, 9.136], [7.083, 3.358, 8.52], [8.397, 10.517, 1.593], [6.357, 1.973, 10.535], [1.727, 5.379, 2.592], [10.875, 6.213, 0.345], [1.682, 2.51, 7.321], [5.912, 6.109, 9.951], [7.849, 7.589, 1.256], [1.763, 5.04, 6.744], [8.866, 4.555, 3.767], [9.954, 5.323, 6.265], [10.243, 1.713, 6.943], [1.557, 3.221, 4.837], [3.624, 1.28, 10.848], [10.793, 9.268, 1.454], [5.421, 7.009, 7.54], [8.598, 4.254, 1.058], [4.314, 10.073, 5.737], [8.943, 7.837, 7.399], [6.393, 5.957, 2.545], [3.064, 7.151, 8.872], [5.912, 4.144, 0.944], [4.542, 4.867, 6.587], [2.577, 0.519, 4.617], [9.247, 2.488, 10.054], [1.956, 2.096, 2.19], [7.751, 0.882, 7.713], [8.505, 6.86, 4.86], [4.697, 0.392, 3.202], [6.621, 8.989, 9.158], [3.889, 9.863, 9.549], [10.449, 4.401, 8.549], [6.375, 5.067, 4.871], [8.102, 3.22, 5.909], [10.524, 1.088, 2.243], [6.375, 9.335, 3.004], [9.102, 8.938, 3.624], [1.214, 7.799, 3.753], [0.235, 10.425, 4.157], [10.189, 2.445, 4.552], [10.854, 3.625, 1.802], [8.646, 5.707, 9.854], [3.144, 7.63, 6.064], [8.584, 0.729, 3.733], [4.362, 2.947, 4.365], [0.636, 8.188, 6.197], [3.67, 3.886, 1.671], [5.894, 10.767, 1.026], [5.991, 7.698, 4.895], [0.032, 7.025, 8.697], [1.385, 0.842, 9.815], [6.416, 0.819, 5.067], [3.912, 5.914, 3.986], [1.442, 9.231, 10.242], [6.949, 2.611, 2.816], [10.33, 10.342, 8.463], [2.746, 10.283, 1.328]], "Ta": [[4.777, 6.695, 5.761], [9.383, 5.985, 8.13]], "W": [[4.569, 0.722, 5.121], [1.767, 3.801, 1.609], [7.731, 1.843, 9.38], [9.944, 10.301, 2.59], [2.627, 10.674, 10.531], [8.102, 4.957, 5.386], [2.635, 7.004, 3.053]], "Zr": [[5.795, 4.947, 8.281], [9.726, 8.401, 5.588], [0.979, 1.477, 3.829], [2.171, 9.434, 5.228], [8.602, 1.192, 5.761], [8.486, 9.792, 8.297], [3.184, 3.411, 6.098], [10.229, 4.43, 10.753], [6.722, 0.472, 2.805], [4.599, 2.977, 10.838], [9.082, 2.856, 2.723], [0.149, 3.537, 6.43], [7.344, 7.636, 3.299], [10.837, 8.06, 10.579], [7.187, 5.692, 0.604], [5.4, 4.134, 2.999], [1.724, 6.864, 7.496], [4.869, 7.937, 9.401], [4.5, 9.444, 1.956], [0.766, 0.652, 7.927], [7.215, 9.35, 0.163]]}}, "structure_relaxed_by_dft": {"cubic_cell_side_angstrom": 10.951, "positions_angstrom": {"O": [[7.952, 0.053, 9.979], [1.54, 3.913, 10.809], [3.599, 8.598, 3.64], [1.856, 10.348, 6.933], [7.627, 5.529, 7.208], [3.036, 7.472, 1.408], [8.999, 8.663, 10.082], [5.354, 8.292, 0.441], [8.84, 10.107, 6.125], [4.2, 1.684, 6.633], [4.38, 3.8, 9.101], [7.095, 3.35, 8.495], [8.381, 10.521, 1.565], [6.365, 1.982, 10.534], [1.702, 5.38, 2.605], [10.838, 6.2, 0.344], [1.677, 2.494, 7.322], [5.894, 6.097, 9.923], [7.859, 7.559, 1.244], [1.755, 5.023, 6.727], [8.847, 4.56, 3.753], [9.911, 5.295, 6.252], [10.208, 1.716, 6.943], [1.562, 3.209, 4.843], [3.604, 1.28, 10.851], [10.76, 9.26, 1.438], [5.415, 7.005, 7.514], [8.573, 4.233, 1.056], [4.323, 10.042, 5.739], [8.937, 7.82, 7.369], [6.386, 5.95, 2.537], [3.074, 7.126, 8.854], [5.88, 4.147, 0.959], [4.543, 4.853, 6.583], [2.582, 0.508, 4.61], [9.253, 2.476, 10.037], [1.949, 2.092, 2.196], [7.727, 0.878, 7.687], [8.497, 6.849, 4.859], [4.689, 0.378, 3.194], [6.604, 8.979, 9.133], [3.892, 9.857, 9.532], [10.45, 4.406, 8.541], [6.336, 5.102, 4.88], [8.052, 3.216, 5.887], [10.511, 1.104, 2.237], [6.387, 9.311, 2.944], [9.077, 8.925, 3.603], [1.207, 7.818, 3.743], [0.216, 10.414, 4.153], [10.157, 2.44, 4.551], [10.831, 3.638, 1.808], [8.609, 5.677, 9.826], [3.142, 7.604, 6.04], [8.568, 0.706, 3.709], [4.364, 2.912, 4.39], [0.64, 8.176, 6.196], [3.653, 3.88, 1.701], [5.855, 10.754, 1.001], [5.994, 7.728, 4.884], [0.034, 7.014, 8.679], [1.352, 0.842, 9.819], [6.417, 0.82, 5.059], [3.914, 5.891, 3.97], [1.452, 9.194, 10.211], [6.93, 2.611, 2.81], [10.306, 10.294, 8.457], [2.717, 10.255, 1.338]], "Ta": [[4.796, 6.682, 5.735], [9.366, 5.983, 8.117]], "W": [[4.569, 0.723, 5.119], [1.761, 3.803, 1.614], [7.73, 1.831, 9.361], [9.916, 10.3, 2.589], [2.61, 10.649, 10.513], [8.084, 4.955, 5.373], [2.628, 6.997, 3.048]], "Zr": [[5.793, 4.933, 8.255], [9.722, 8.395, 5.559], [0.981, 1.476, 3.84], [2.184, 9.414, 5.23], [8.572, 1.185, 5.74], [8.447, 9.763, 8.265], [3.184, 3.395, 6.127], [10.221, 4.41, 10.72], [6.697, 0.485, 2.771], [4.596, 2.957, 10.818], [9.061, 2.865, 2.701], [0.149, 3.529, 6.425], [7.338, 7.619, 3.294], [10.802, 8.053, 10.56], [7.167, 5.683, 0.594], [5.375, 4.142, 3.005], [1.727, 6.852, 7.484], [4.863, 7.934, 9.385], [4.483, 9.427, 1.936], [0.745, 0.643, 7.927], [7.213, 9.323, 0.172]]}}, "run_times": ["melt and quench on the learned potential PET-MAD-S 1.6 (with VASP's single points, to correct its pressure), 6 runs (98 to 101 atoms): 4,093 to 5,142 s each on 4 vCPUs (Intel Xeon).", "r²SCAN+rVV10 relaxation in VASP, 6 runs (98 to 101 atoms): 367 to 2,716 s each on 16 vCPUs (AMD EPYC, Intel Xeon).", "r²SCAN response to a field in VASP, 4 runs (98 to 101 atoms): 2,318 to 3,591 s each on 16 vCPUs (AMD EPYC).", "r²SCAN+rVV10 force constants in VASP, 4 runs (98 to 101 atoms): 529 to 692 s each on 16 vCPUs (AMD EPYC, Intel Xeon).", "r²SCAN+rVV10 elastic constants in VASP, 6 runs (98 to 101 atoms): 1,073 to 1,314 s each on 16 vCPUs (AMD EPYC).", "HSE06 levels in VASP, 4 runs (98 to 101 atoms): 176 to 303 s each on 16 vCPUs (AMD EPYC, Intel Xeon).", "r²SCAN optical spectrum in VASP, 4 runs (98 to 101 atoms): 835 to 2,185 s each on 16 vCPUs (AMD EPYC, Intel Xeon)."]}